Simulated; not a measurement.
{"formula": "ScPO4", "space_group": "I4_1/amd", "property": "electric field gradients and quadrupole couplings", "method": {"name": "r²SCAN", "program": "dft", "known_error": "In our tests on 74 crystals, 83 quadrupole couplings of various elements lay typically 10% from the measured ones, and within 25% four times in five, though small ones can be far off."}, "notes": ["The gradients are for atoms at rest. Vzz is the tensor's principal value of largest size. A coupling is the size of eQVzz/h, for the isotope's tabulated quadrupole moment Q (Stone, IAEA, INDC(NDS)-0833, 2021).", "The remaining notes are on the crystal's structure and ground state.", "The gap in r²SCAN is typically 20 to 30% too narrow, by our tests."], "values": {"sites": {"Sc": {"Vzz_1e21_V_per_m2": 0.23, "asymmetry": 0.0, "Vzz_axis": "along c", "isotope": "45Sc", "quadrupole_coupling_size_MHz": 1.21, "highest_NQR_line_MHz": 0.26}, "P": {"Vzz_1e21_V_per_m2": -0.84, "asymmetry": 0.0}, "O": {"Vzz_1e21_V_per_m2": 8.83, "asymmetry": 0.31, "isotope": "17O", "quadrupole_coupling_size_MHz": 5.46, "highest_NQR_line_MHz": 1.61}}}, "structure": {"origin_choice": 2, "cell": {"a": 6.591, "c": 5.793}, "sites": [["Sc", "4a", 0, 0.75, 0.125], ["P", "4b", 0, 0.25, 0.375], ["O", "16h", 0, 0.0698, 0.2066]], "relaxed_in": "r²SCAN", "starting_structure": "a measured one from the Crystallography Open Database"}, "ground_state": {"method": "r²SCAN", "program": "dft", "energy_above_hull_meV_per_atom": 0, "magnetic_order": "none"}, "run_times": {"this_property": ["r²SCAN single point with electric field gradients (12 atoms, 7×7×7 k-mesh): 4 s on 4 vCPUs (AMD EPYC)."]}}